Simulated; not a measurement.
{"material": "amorphous Si₉₀Ba₁₀ oxide", "family": "silicate glasses and oxynitrides", "design": {"base": "Si", "second": "Ba", "second_percent": 10, "third": null, "third_percent": 0, "fourth": null, "fourth_percent": 0, "nitrogen": 0}, "nominal_atomic_percent": {"Ba": 3.45, "O": 65.52, "Si": 31.03}, "method": "The learned potential PET-MAD-S 1.6 cooled 6 melts of about 100 atoms (starting temperature 4300 to 4500 K) at 94 to 98 K/ps, with its pressure corrected to DFT's, to 45% of their starting temperature, and then to 300 K in a few ps. r²SCAN+rVV10 then relaxed each glass's atoms and volume at 0 K. Springs kept the hot anions from pairing. So fast a quench leaves more disorder than a real glass has, and the composition may really crystallise or unmix. VASP then calculated the cells in r²SCAN+rVV10 at one k-point, without spin. A cell counts as relaxed if no force is over 0.15 eV/Å. A learned potential proposes how the ions follow a strain or a field, and directions in which it slides are pinned. That can leave one cell's modulus a fifth too high. The moduli are Voigt's averages, an upper bound. Neighbours are counted within 1.32 times the cation's usual distance to its three nearest anions, and their means are over the cations. The mean bond length averages each kind of bond's median. The formation energy is from the elements' crystals and molecules, whose runs had their own cutoff and k-meshes, with no correction. The electrons' responses are plain r²SCAN's. The spectrum is of independent electrons on a finer mesh, with the empty bands raised by HSE06's shift. Tauc's line is fitted where α is 30,000 to 200,000 per cm, and no gap is given where it ends well below the cells' lowest transitions. The index is at 633 nm, from ε∞ in a finite field, with that spectrum's dispersion.", "check_against_measurements": {"summary": "Against measurements on dense films and bulk glasses of oxides and oxynitrides, this method's mean error, and its root-mean-square error in a change, were: density 1% low and 5% (45 cases); Young's modulus 18% low and 21% (29 cases); index 1% high and 3% (34 cases); dielectric constant κ 3% low and 37% (76 cases); Tauc gap 13% low and 23% (31 cases, and 1 with no value). Over amorphous materials of all sorts, they were 1% high and 2% for 50 bond lengths, and 1% high and 13% for 53 coordination numbers. No formation energy or thermal conductivity was compared.", "properties": {"density": {"bar": "met", "least_change_taken_as_resolved": "12%"}, "Young's modulus": {"bar": "missed, with an error in a change of 21% (23% among films), against a bar of 11% and 64% for predicting no change", "least_change_taken_as_resolved": "26%"}, "refractive index": {"bar": "missed, with an error in a change of 4.1% among films, against a bar of 3.5% and 19% for predicting no change", "least_change_taken_as_resolved": "7%"}, "dielectric constant κ": {"bar": "missed, with an error in a change of 37% (45% among films), against a bar of 15% and 90% for predicting no change", "least_change_taken_as_resolved": "57%"}, "Tauc gap": {"bar": "missed, with an error in a change of 23%, against a bar of 9% and 39% for predicting no change", "least_change_taken_as_resolved": "26%"}, "mean bond length": {"bar": "missed, with an error in a change of 2.7% among films, against a bar of 2% and 22% for predicting no change", "least_change_taken_as_resolved": "4%"}, "mean coordination number": {"bar": "missed, with an error in a change of 13% (15% among films), against a bar of 10% and 69% for predicting no change", "least_change_taken_as_resolved": "17%"}}}, "density_g_per_cm3": {"mean": 2.676, "standard_error": 0.032, "cells": 6}, "youngs_modulus_gpa": {"mean": 59.546, "standard_error": 3.225, "cells": 6}, "refractive_index": {"mean": 1.511, "standard_error": 0.008, "cells": 4}, "static_dielectric_constant": {"mean": 5.061, "standard_error": 0.089, "cells": 4}, "tauc_gap_ev": {"mean": 6.745, "standard_error": 0.125, "cells": 4}, "mean_coordination": {"mean": 4.28, "standard_error": 0.047, "cells": 6}, "mean_bond_length_angstrom": {"mean": 1.813, "standard_error": 0.015, "cells": 6}, "formation_energy_ev_per_atom": {"mean": -3.009, "standard_error": 0.007, "cells": 6}, "reuss_lower_bound_on_youngs_modulus_gpa": 50.239, "neighbours": {"Ba": {"O": {"number": 6.524, "median_distance_angstrom": 2.855}}, "O": {"Ba": {"number": 0.349, "median_distance_angstrom": 2.855}, "Si": {"number": 1.906, "median_distance_angstrom": 1.623}}, "Si": {"O": {"number": 4.027, "median_distance_angstrom": 1.623}}}, "spectrum": {"note": "Near and below the gap it includes the defect states that so fast a quench leaves.", "photon_energy_ev": [5.7, 6.2, 6.7, 7.2, 7.7, 8.2, 8.7, 9.2, 9.7], "epsilon_2": [0.003, 0.012, 0.035, 0.072, 0.163, 0.294, 0.509, 0.754, 1.075]}, "notes_on_the_results": {"remarks": ["HSE06's highest filled and lowest empty levels at Γ, which may be a defect's, lie 5.50, 5.33, 5.81, 5.64 eV apart in the cells. It puts the six levels on each side of the gap 1.04 eV further apart, on average, than r²SCAN does.", "Tauc's line is fitted to the cells' mean r²SCAN spectrum of independent electrons, raised by that much, where α is 30,000 to 200,000 cm⁻¹. α first reaches 10,000 cm⁻¹ at 6.85 eV and 100,000 cm⁻¹ at 8.55 eV.", "The cells' own indices are 1.526, 1.522, 1.505, 1.489, and those cells' mean density is 2.646 g/cm³."]}, "run_times": ["melt and quench on the learned potential PET-MAD-S 1.6 (with VASP's single points, to correct its pressure), 6 runs (99 to 101 atoms): 3,433 to 7,844 s each on 4 vCPUs (AMD EPYC, Intel Xeon).", "r²SCAN+rVV10 relaxation in VASP, 6 runs (99 to 101 atoms): 380 to 990 s each on 16 vCPUs (AMD EPYC).", "r²SCAN response to a field in VASP, 4 runs (99 to 101 atoms): 1,263 to 1,855 s each on 16 vCPUs (AMD EPYC).", "r²SCAN+rVV10 force constants in VASP, 4 runs (99 to 101 atoms): 427 to 1,060 s each on 16 vCPUs (AMD EPYC).", "r²SCAN+rVV10 elastic constants in VASP, 6 runs (99 to 101 atoms): 826 to 1,440 s each on 16 vCPUs (AMD EPYC, Intel Xeon).", "HSE06 levels in VASP, 4 runs (99 to 101 atoms): 199 to 246 s each on 16 vCPUs (AMD EPYC).", "r²SCAN optical spectrum in VASP, 4 runs (99 to 101 atoms): 465 to 802 s each on 16 vCPUs (AMD EPYC).", "r²SCAN response to a field in VASP (again, by damped steps, as the Born charges had missed their sum rule) (101 atoms): 4,100 s on 16 vCPUs (AMD EPYC)."]}